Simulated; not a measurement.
{"formula": "Sc2Co5ZnB2", "space_group": "P4/mbm", "property": "orbital make-up of the electronic states", "method": {"name": "r²SCAN, with Löwdin's projections of the states", "program": "our DFT code", "known_error": "In our tests on 61 crystals, our DFT code and VASP agreed within 0.05 eV on a centre and 1 point on a share nine times in ten, but another choice of orbitals often changes a share by 10 to 60% of itself, and typically moves a centre by 0.1 eV, or by 0.3 for an early metal's d and 0.7 for a metal's p."}, "notes": ["Our DFT code projects the states on free atoms' orbitals, made orthogonal by Löwdin's method, and our own script averages over energy, so counts and shares are approximate.", "A shell's centre is the mean energy of the middle 80% of its filled states, over all its element's atoms, and its marks are the means around their 10% and 90% points. Its count includes its share of the bonds, so a formally empty shell has one too.", "In our tests against measurement (in arXiv:1505.05245 and arXiv:2007.11150), r²SCAN put the d states of Zn and Cd 1.6 to 3.2 eV too high.", "Energies are from the Fermi level, and states are counted down to −12 eV, or −17 for Sc 3d, Zn 3d and B 2p. A shell may have gaps between its marks, so its centre is a mean and needn't be a level. Weight in a distant band can pull a mark far out, and the centre too.", "Densities of states are of both spins, and are converged to about 5%, except beside narrow peaks and in dips. Those at the Fermi level are averaged over about 0.1 eV, so beside a steep edge they take in its tail.", "The rest of the states lies in shells that aren't named, such as most elements' outer s, or in no orbital, as between the atoms. Most metals' empty p shells aren't projected on, so their neighbours' counts and shares take in part of that weight.", "The d shell of Sc is wide enough to take in part of the neighbours' states, so its weight in the filled states and at the Fermi level can be too high.", "The remaining notes are on the crystal's structure and ground state.", "r²SCAN puts the magnetic metals Cr, Fe and Co too low in energy beside many of their compounds, so one that has been made can seem unstable, most of all where that element is among its competing phases.", "r²SCAN can give a metal moments that are too large, or that the real one lacks, and can choose the wrong order."], "caution": "The crystal's structure or ground state is in some doubt; see the notes after the results.", "values": {"filled_shells": {"Sc 3d": {"electrons_per_atom": 2.0, "centre_eV": -2.35, "lower_mark_eV": -5.8, "upper_mark_eV": -0.6}, "Co 3d": {"electrons_per_atom": 7.9, "centre_eV": -1.85, "lower_mark_eV": -3.9, "upper_mark_eV": -0.6}, "Zn 3d": {"electrons_per_atom": 9.9, "centre_eV": -6.93, "lower_mark_eV": -7.2, "upper_mark_eV": -6.6}, "B 2p": {"electrons_per_atom": 2.8, "centre_eV": -3.89, "lower_mark_eV": -6.2, "upper_mark_eV": -1.4}}, "states_at_the_fermi_level_per_eV_per_atom": 0.31, "mean_states_per_eV_per_atom_in_ranges_from_the_fermi_level": {"−1.5 to 0 eV": 1.38, "−0.3 to 0 eV": 0.45, "0 to 0.3 eV": 0.25, "0 to 1.5 eV": 0.46}, "shares_at_the_fermi_level_percent": {"Co 3d": 58, "Sc 3d": 19, "B 2p": 6, "Zn 3d": 1, "the rest": 17}, "states_at_the_fermi_level_per_eV_per_atom_of_its_element": {"Sc 3d": 0.29, "Co 3d": 0.36, "Zn 3d": 0.018, "B 2p": 0.087}}, "structure": {"cell": {"a": 8.714, "c": 2.928}, "sites": [["Sc", "4g", 0.1758, 0.6758, 0], ["Co", "2c", 0, 0.5, 0.5], ["Co", "8j", 0.0692, 0.2223, 0.5], ["Zn", "2a", 0, 0, 0], ["B", "4g", 0.3782, 0.8782, 0]], "relaxed_in": "r²SCAN", "starting_structure": "a calculated one from the Alexandria database"}, "ground_state": {"method": "r²SCAN", "program": "our DFT code", "energy_above_hull_meV_per_atom": 1, "magnetic_order": "ferrimagnetic", "kind_of_order_is_decided_in_this_method": false}, "notes_on_the_results": {"notes": ["Within 1.5 eV of the Fermi level the density of states, per eV and atom and averaged over about 0.1 eV, is highest (1.90) at −0.80 eV. It stays above half of that from −2.88 to −0.43 eV, which reaches beyond those 1.5 eV. Within 1.5 eV of the Fermi level it is lowest (0.22) at +0.25 eV.", "The remaining notes are on the crystal's structure and ground state.", "The magnetic order is undecided, since the lowest states are too close to rank with confidence."]}, "run_times": {"this_property": ["Our DFT code, r²SCAN single point with density of states (20 atoms, 192 k-points, 1,408-point k-mesh for the density of states, spin-polarised): 2.5 min on 16 vCPUs (AMD EPYC)."]}}